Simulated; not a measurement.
{"formula": "Ca5ZnGa2", "space_group": "I4/mcm", "property": "electric field gradients and quadrupole couplings", "method": {"name": "r²SCAN", "program": "dft", "known_error": "These runs use the DFT code's usual PAW data, as the ground state did."}, "notes": ["The gradients are for atoms at rest. Vzz is the tensor's principal value of largest size. A coupling is the size of eQVzz/h, for the isotope's tabulated quadrupole moment Q (Stone, IAEA, INDC(NDS)-0833, 2021). A site's number counts its element's sites in the structure's order.", "The gradients are those of the magnetic state, whose order, uneven filling of the orbitals or slight distortion can give a site a gradient or an asymmetry that the structure's symmetry forbids. Where it makes a site's atoms differ, the largest is given. An NQR line leaves out the hyperfine field of that order, which would split it.", "The remaining notes are on the crystal's structure and ground state.", "r²SCAN can give a metal moments that are too large, or that the real one lacks, and can choose the wrong order."], "caution": "Some of these results are doubtful; see the notes after them.", "values": {"sites": {"Ca1": {"Vzz_1e21_V_per_m2": 2.35, "asymmetry": 0.0, "isotope": "43Ca", "quadrupole_coupling_size_MHz": 2.31, "highest_NQR_line_MHz": 0.496}, "Ca2": {"Vzz_1e21_V_per_m2": -0.97, "asymmetry": 0.6, "isotope": "43Ca", "quadrupole_coupling_size_MHz": 0.961, "highest_NQR_line_MHz": 0.198}, "Zn": {"Vzz_1e21_V_per_m2": 0.07, "asymmetry": 0.0, "isotope": "67Zn", "quadrupole_coupling_size_MHz": 0.219, "highest_NQR_line_MHz": 0.066}, "Ga": {"Vzz_1e21_V_per_m2": -5.85, "asymmetry": 0.26, "Vzz_axis": "at right angles to c (towards a neighbouring Ga)", "isotope": "69Ga", "quadrupole_coupling_size_MHz": 24.2, "highest_NQR_line_MHz": 12.2}}}, "structure": {"cell": {"a": 7.981, "c": 14.813}, "sites": [["Ca", "4c", 0, 0, 0], ["Ca", "16l", 0.1743, 0.6743, 0.1418], ["Zn", "4a", 0, 0, 0.25], ["Ga", "8h", 0.3877, 0.8877, 0]], "relaxed_in": "r²SCAN", "starting_structure": "a calculated one from the Alexandria database"}, "ground_state": {"method": "r²SCAN", "program": "dft", "energy_above_hull_meV_per_atom": 29, "magnetic_order": "ferromagnetic"}, "notes_on_the_results": {"notes": ["At Ca1, Ca2 and Zn, a coarser mesh of k-points may change the gradient by up to a quarter, or by 0.04 × 10²¹ V/m² where it is small."]}, "run_times": {"this_property": ["r²SCAN single point with electric field gradients (16 atoms, 432 k-points, spin-polarised): 1.8 min on 16 vCPUs (Intel Xeon).", "r²SCAN single point with electric field gradients on a coarser k-mesh as a check (16 atoms, 200 k-points, spin-polarised): 2.0 min on 4 vCPUs (Intel Xeon).", "Together these used 36 vCPU-minutes."]}}